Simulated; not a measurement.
{"formula": "Rb4Ge(P2Se6)2", "space_group": "Pca2_1", "property": "relaxed structure and ground state", "method": {"name": "BLYP", "program": "dft", "in_general": "The crystal is relaxed with density functional theory in a plane-wave PAW code, using BLYP, a GGA functional, with spin. DFT starts from a learned potential's guess (PET-MAD or PET-OMat) where that lies near the starting structure, and from the starting structure too where the guess goes far. A few collinear magnetic orders are tried wherever a moment survives, and the relaxation keeps the starting symmetry unless such an order lowers it. All this is at 0 K, for perfectly ordered crystals, without zero-point energy, spin–orbit coupling, a Hubbard U or long-range dispersion forces."}, "values": {"volume_Å3_per_atom": 38.19, "density_g_per_cm3": 3.08, "formation_energy_eV_per_atom": -0.56, "band_gap_eV": 1.39, "least_direct_gap_eV": 1.39, "magnetic_order": "none"}, "structure": {"cell": {"a": 15.467, "b": 8.046, "c": 25.776}, "sites": [["Rb", "4a", 0.0433, 0.1859, 0], ["Rb", "4a", 0.1325, 0.3053, 0.4], ["Rb", "4a", 0.1754, 0.7038, 0.1097], ["Rb", "4a", 0.1566, 0.6753, 0.7806], ["Ge", "4a", 0.0675, 0.1676, 0.6908], ["P", "4a", 0.0626, 0.7441, 0.3005], ["P", "4a", 0.0763, 0.1949, 0.8369], ["P", "4a", 0.0946, 0.3592, 0.5596], ["P", "4a", 0.2006, 0.1516, 0.5759], ["Se", "4a", 0.0131, 0.7409, 0.0144], ["Se", "4a", 0.0645, 0.9364, 0.2302], ["Se", "4a", 0.0676, 0.4904, 0.2705], ["Se", "4a", 0.0513, 0.4338, 0.6452], ["Se", "4a", 0.0745, 0.9522, 0.874], ["Se", "4a", 0.1129, 0.9653, 0.6263], ["Se", "4a", 0.1181, 0.4026, 0.8858], ["Se", "4a", 0.1617, 0.822, 0.3546], ["Se", "4a", 0.1927, 0.2463, 0.1222], ["Se", "4a", 0.1562, 0.5785, 0.526], ["Se", "4a", 0.1689, 0.205, 0.7623], ["Se", "4a", 0.2299, 0.0206, 0.5043]], "relaxed_in": "BLYP", "starting_structure": "a measured one from the Crystallography Open Database", "before_relaxation": {"space_group": "Pca2_1", "cell": {"a": 14.188, "b": 7.357, "c": 24.291}, "sites": [["Rb", "4a", 0.0294, 0.2111, 0], ["Rb", "4a", 0.1237, 0.3074, 0.3995], ["Rb", "4a", 0.1662, 0.6952, 0.1264], ["Rb", "4a", 0.1766, 0.6883, 0.7736], ["Ge", "4a", 0.08, 0.1574, 0.6939], ["P", "4a", 0.0488, 0.7488, 0.3057], ["P", "4a", 0.096, 0.1982, 0.841], ["P", "4a", 0.108, 0.3542, 0.5614], ["P", "4a", 0.2109, 0.1284, 0.5774], ["Se", "4a", 0.0144, 0.7388, 0.0187], ["Se", "4a", 0.0558, 0.9624, 0.2372], ["Se", "4a", 0.0603, 0.4869, 0.2678], ["Se", "4a", 0.0669, 0.4436, 0.649], ["Se", "4a", 0.0948, 0.941, 0.881], ["Se", "4a", 0.1139, 0.9334, 0.6271], ["Se", "4a", 0.1322, 0.4314, 0.8887], ["Se", "4a", 0.1488, 0.8162, 0.3677], ["Se", "4a", 0.1784, 0.2152, 0.1311], ["Se", "4a", 0.1843, 0.5721, 0.5247], ["Se", "4a", 0.1934, 0.1947, 0.7644], ["Se", "4a", 0.2451, 0.0124, 0.5003]]}}, "measured": ["The calculation began from the structure of COD 4119042 (Morris et al., Journal of the American Chemical Society, 2012, doi:10.1021/ja309386e)."], "notes_on_the_results": {"notes": ["Relaxed Rb₄Ge(P₂Se₆)₂: space group Pca2_1, 84 atoms in the primitive cell, 38.19 Å³ per atom, 3.08 g/cm³", "Neighbours: Rb1 and Rb3 have 7 Se at 3.53 to 4.23 Å [more Se from 4.38 Å]. Rb2 has 8 Se at 3.73 to 4.34 Å [1 more Se at 4.55 Å]. Rb4 has 7 Se (5 at 3.52 to 3.82 and 2 at 4.29 to 4.31 Å) [2 more Se at 4.53 to 4.66 Å]. Ge has 4 Se (2 at 2.43, 1 at 2.44 and 1 at 2.46 Å) [GeSe₄ tetrahedron, angles 105 to 114°]. P1, P2, P3 and P4 have 3 Se at 2.17 to 2.40 Å and 1 P at 2.38 to 2.40 Å. Se1, Se5, Se7, Se10 and Se12 have 1 P at 2.17 to 2.19 Å and 3 Rb at 3.52 to 4.00 Å. Se2 and Se4 have 1 P at 2.38 Å, 1 Ge at 2.43 to 2.46 Å (P–Se–Ge 95 to 101°) and 1 Rb at 3.79 to 4.01 Å. Se3 and Se9 have 1 P at 2.18 Å and 2 Rb at 3.70 to 3.94 Å. Se6 has 1 P at 2.40 Å, 1 Ge at 2.43 Å (P–Se–Ge 97°) and 2 Rb at 3.91 and 4.23 Å. Se8 has 1 P at 2.17 Å and 3 Rb (1 at 3.60, 1 at 4.09 and 1 at 4.34 Å). Se11 has 1 P at 2.40 Å, 1 Ge at 2.44 Å (P–Se–Ge 103°) and 2 Rb at 3.82 and 4.29 Å. The shortest Rb–P distance is 4.17 Å.", "DFT ends in this structure both from the starting structure and from a learned potential's guess.", "Formation energy: −0.560 eV per atom, from bcc Rb (space group Im-3m), Ge (space group Fd-3m), black P (space group Cmce; measured enthalpies usually start from red P or else from white P, which lies higher) and trigonal Se (space group P3_121).", "Magnetism: no moments survive from a start with parallel spins.", "Band gap (BLYP): 1.39 eV, direct, at Γ."]}, "run_times": {"this_calculation": ["The learned potential PET-MAD, first guess at the structure, which DFT may not use (84 atoms): 20 s on 4 vCPUs (AMD EPYC).", "BLYP single point, 2 runs (84 atoms, 6 k-points, spin-polarised): 81 to 97 s each on 16 vCPUs.", "BLYP relaxation, 5 runs (84 atoms): from 78 s (4 k-points, 2 steps) to 4.6 min (4 k-points, 13 steps) on 16 vCPUs (Intel Xeon), summing to 14 min.", "BLYP single point with band energies, 2 runs (84 atoms, 4 k-points): 1.9 min (bands at 16 k-points) and 4.7 min (bands at 12 k-points) on 16 vCPUs.", "Together these used 6.3 vCPU-hours."]}}